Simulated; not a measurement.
{"formula": "PbSe", "space_group": "Fm-3m", "property": "point defect", "of": {"defect": "As on Se's site"}, "method": {"name": "HSE06 supercell at one k-point, with the atoms relaxed from where r²SCAN+rVV10 left them after a search in PBEsol, and corrected for its size, with r²SCAN+rVV10's changes of energy in a larger supercell of 128 atoms", "program": "VASP 6.6.1, with our DFT code for the band gap and the permittivities, and pydefect 0.10.1 for the correction", "known_error": "Only two deep acceptors' levels were checked, which were 0.06 and 0.13 eV deeper than measured; those tests had no larger supercell and no relaxation in the hybrid."}, "notes": ["Charges from +1 to −1 were calculated, in a supercell of 54 atoms whose images lie 13.0 Å apart. There, at one mean-value k-point, away from Γ, VASP relaxed eight defect structures with PBEsol, and then, with r²SCAN+rVV10, the best at each charge that the defect held. A relaxation stops, often at its first step in the second functional, once it is predicted to gain under 4 meV more in the first or 8 meV in the second, and that gain is counted. One that runs out of steps may have up to 50 meV left. The size correction (after Kumagai and Oba) uses a static permittivity of over 200.", "Only the nearest neighbours are listed, so longer bonds may be left out.", "A shallow level's depth isn't the hybrid's own, since the model takes its mass and permittivity from the study in r²SCAN.", "The remaining notes are on the crystal's structure and ground state.", "Without spin–orbit coupling, the gap in r²SCAN+rVV10 of a compound of Pb, Bi or Po can be far wider than the real one, as it is in PbTe and Bi₂Te₃.", "With spin–orbit coupling a gap in r²SCAN+rVV10 is usually too narrow, so it needn't be nearer the real one than the gap without."], "caution": "Some of these results are doubtful; see the notes after them.", "structure": {"cell": {"a": 6.14}, "sites": [["Pb", "4a", 0, 0, 0], ["Se", "4b", 0.5, 0.5, 0.5]], "relaxed_in": "r²SCAN+rVV10", "starting_structure": "a measured one from the Crystallography Open Database"}, "values": {"host_band_gap_eV": 0.72, "stable_charges": [0, -1], "transition_levels": [{"charges": "0/-1", "above_valence_band_eV": 0.0, "below_conduction_band_eV": 0.72, "kind": "shallow acceptor"}]}, "ground_state": {"method": "r²SCAN+rVV10", "program": "our DFT code", "energy_above_hull_meV_per_atom": 0, "magnetic_order": "none"}, "notes_on_the_results": {"notes": ["VASP then relaxed the perfect cell and three of the defect's structures in HSE06, on the same lattice but without dispersion forces. The perfect cell's atoms hardly moved. The valence-band top is the perfect cell's highest level, moved by r²SCAN's step from its k-point to the true top, and the gap of 0.7 eV is HSE06's by our DFT code. Spin–orbit coupling is left out, and may narrow that gap by up to about 1 eV.", "With r²SCAN+rVV10, VASP also relaxed the states that are stable or nearly so in a larger supercell, of 128 atoms whose images lie 17.4 Å apart, and corrected them likewise. That changed their energies by −0.01 eV at −1. HSE06 wasn't run in that cell, and its energies at those charges are given the same changes.", "As the Fermi level rises through the gap, the defect's charge goes from 0 to −1. (0/−1) is shallow: no deeper state of its hole was found, and a hydrogen-like model with a calculated band mass of 0.15 free-electron masses binds it by under 0.01 eV. No positive state was found to be stable in the gap (though the crossing (+1/−1) lies only 0.30 eV inside the valence band).", "Counting from the valence-band top, the study from r²SCAN+rVV10's energies, in the same gap, has (0/−1) shallow, under 0.01 eV from the valence-band top by a hydrogen-like model.", "At a charge of −1, it has 6 Pb at 2.96 Å, where Se had 6 Pb at 3.07 Å.", "At a charge of +1 it can rearrange, but the best such structure that was found misses being stable by 0.60 eV where it comes nearest: it has 1 Se at 2.50 Å and 4 Pb at 2.88 to 3.05 Å, where Se had 6 Pb at 3.07 Å, and lies 0.9 Å off the site, and one Se atom has moved 1.0 Å towards the defect's site.", "In HSE06 some of the charge is in a band at a charge of 0, so that state is left out.", "The defect's own relaxation in HSE06 gained 0.02 eV at +1 and 0.00 eV at −1.", "These further numbers aren't settled. A state at a charge of 0 isn't counted, since some of the charge is in a band. If it is counted, then by HSE06's own states, at +1, 0 and −1, (0/−1) lies 0.04 eV inside the valence band. The energy of so spread a hole depends on the cell. At its one k-point, the perfect crystal's highest filled level lies 0.34 eV below the valence-band top, and the hole gains up to 0.08 eV by exchange with itself.", "The remaining notes are on the crystal's structure and ground state.", "An estimate puts this formula's other structure higher. It rests on a stored DFT result in our DFT code's r²SCAN+rVV10."]}, "run_times": {"this_property": ["Our DFT code, r²SCAN single point, 2 runs (2 atoms): 3 s (6×6×6 k-mesh) and 5 s (9×9×9 k-mesh) on 4 vCPUs.", "Our DFT code, r²SCAN single point with band energies, 3 runs (2 atoms, 7×7×7 k-mesh): from 3 s (bands at 3 k-points) to 5 s (bands at 4 k-points) on 4 vCPUs, summing to 13 s.", "Our DFT code, HSE06 single point (2 atoms, 6×6×6 k-mesh): 5 s on 16 vCPUs (AMD EPYC).", "Our DFT code, r²SCAN DFPT Γ-point phonons, permittivity and Born charges with their ground state (2 atoms, 9×9×9 k-mesh, 9×9×9 k-mesh for the density and further k-points of its own for the field's response): 30 s on 4 vCPUs (Intel Xeon).", "Our DFT code, r²SCAN DFPT Γ-point phonons with their ground state (2 atoms, 14×14×14 k-mesh): 6 s on 16 vCPUs (AMD EPYC).", "pydefect, finite-size charge corrections, 10 runs: 1 to 2 s each on 4 vCPUs, summing to 18 s.", "Its runs, timed or not, include those on the perfect crystal, and the semilocal search for the defect's structures."]}}